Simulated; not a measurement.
{"property": "formation energy and charge levels of a defect in a 2D semiconductor or insulator", "host": "monolayer MoSe₂ (2H)", "formula": "MoSe2", "defect": "W on a site of Mo beside O on a site of Se", "symbol": "W_Mo–O_Se", "series": ["Atoms on a site of Mo, beside O on a site of Se, in monolayer MoSe₂, with what is put in changing", "Monolayers with W on the site of a cation beside O on the site of an anion, with the host changing"], "method": "Plane-wave PAW DFT in our DFT code, on a free-standing monolayer that repeats only in its plane, with no symmetry and no vibrations. r²SCAN+rVV10 made 57 rough relaxations in a cell of 48 sites at one k-point, from different sites, remade bonds, random moves and net spins, and from the lowest neutral shapes among 120 relaxations in a learned potential. The search had no starts from the learned potential PET-MAD. In 3,051 other cases its starts gave a neutral form over 0.1 eV (4% of a typical gap) below the other first starts' in 1.0%, and such a form of another defect in 2.4%. That test covered only neutral states. r²SCAN+rVV10 relaxed the lowest few at each charge in the main cell of 108 sites at Γ, and HSE06, which has no dispersion here, relaxed the lowest few of those, and each charge's shape at the next. r²SCAN+rVV10 also tried HSE06's lowest. rev-vdW-DF2 relaxed only r²SCAN+rVV10's lowest, or failing that HSE06's. Each of these three functionals has its own lattice, which is held. Forces were brought under 0.025 eV/Å. The charges from −2 to +2 were tried. The screened hybrid is a single point on HSE06's structure. It is r²SCAN with a share of exact exchange that follows the sheet's calculated screening, from 6% at short range to 100% at long range. Spin–orbit coupling is only in the values that name it, which are single points with any moment along the normal. Each listed charge's lowest state in the main cell was tested by our DFT code's search for lower electronic states. A charged cell is corrected to a lone defect by our own form of the dielectric-slab correction (after Komsa and others, Phys. Rev. X 4, 031044), with r²SCAN+rVV10's static polarisabilities and the far atoms' potentials.", "lab_check_and_known_error": "This kind missed its lab check for levels, sites and ionisation energies, and passed it for the type of doping. The levels were measured by tunnelling in Mo and W dichalcogenides on substrates, while these sheets are free, and are themselves uncertain by 0.1 to 0.35 eV. With spin–orbit shifts added, HSE06's one-electron levels missed 21 measured depths by 0.30 eV on average (14% of the gap, against a mark of 10%), mostly by being shallower, and ordered 87% of clearly different pairs rightly. Its charge transition levels missed 12 by 0.29 eV (15%), the screened hybrid's by 0.27 (14%), and both ordered only 55% rightly. HSE06 had the measured type of doping in 24 of 26 cases, and the site, shape or spin in 10 of 14, some of them measured on thicker crystals, and two hosts' ionisation energies missed by 3% on average. Before doubtful measurements were set aside those were 25 of 29, 10 of 15 and, for three hosts, 6%. No formation energy was checked against a measurement. In r²SCAN+rVV10, and mostly in Mo and W dichalcogenides, a cell about twice as large moved formation energies and levels by 0.02 eV on average (under 1% of the mean energy or gap), though a shallow carrier's can move by 0.2. In that functional VASP repeated 49 formation energies to 0.02 eV on average (0.7% of their mean size), and 99 levels to under 0.01 eV (0.3% of the gap). In 59 cases from across this kind, a search with three times the starts found an HSE06 state that was over 0.1 eV lower (4% of a typical gap) at 10 of 195 charges, by up to 0.85 eV, though at none in a Mo or W dichalcogenide.", "definitions": "A defect counts as named while its guests stay near their sites and no other atom leaves its own by most of a bond. Other defects of the same atoms, such as swaps, weren't searched in full. Charge transition levels are thermodynamic, between the lowest shapes and spins found at each charge, and include the weakly screened energy of charging a sheet in vacuum. Of the band gaps, only the screened hybrid's and G₀W₀'s have that energy too, so a level just beyond another method's edge (a negative depth) can be inside a free sheet's gap. The screened hybrid's depths can be a few tenths of an eV too large, as its gap is mostly wider than G₀W₀'s and lacks spin–orbit coupling. A substrate or a dielectric would narrow the gap, and make donors and acceptors shallower. A carrier spreads over the cell if its mean weight on the outer half of the atoms is over 60% of that on all. A charge that is only such a carrier isn't counted, and a method that doesn't hold a charge has no value for its levels. A defect that is positive at mid-gap acts as a donor, and one that is negative as an acceptor, while a neutral one may still be a deep trap. There two charges are given where a level lies within 0.1 eV, and a neutral defect's spread carrier counts as given up. The screening length is 2π times the in-plane polarisability. One-electron levels are Kohn–Sham eigenvalues above that method's valence band, aligned by the far atoms with no charge correction. They're among the ten bands on either side of the last filled one, less those that spread over the cell. Without spin or spin–orbit coupling each holds two electrons. HSE06's solid reservoirs have r²SCAN+rVV10's cells, which are scaled to its own minimum unless they hold layers, chains or molecules. In a limit that is rich in one of the host's elements, the monolayer sets the other's, and no further compound is considered. A method in which the monolayer is unstable against its elements has no such limits. Heights count from the bent sheet, and nearest atoms are in Å from the defect's middle, with z along the normal. Moments are Hirshfeld's. A small v is a vacancy.", "notes": ["At the charge +2, r²SCAN+rVV10 didn't hold a further hole at the defect.", "At the charge +1, HSE06 didn't hold a further hole at the defect.", "At the charge -1, r²SCAN+rVV10 didn't hold a further electron at the defect.", "At the charge -2, r²SCAN+rVV10 didn't hold a further electron at the defect."], "host_values": {"lattice_constants_Å": {"HSE06": [3.281], "r²SCAN+rVV10": [3.304], "rev-vdW-DF2": [3.304]}, "bonds_in_HSE06_Å": {"Mo–Se": [2.51]}, "band_gap_eV": {"HSE06": 1.98, "screened hybrid": 2.44, "r²SCAN+rVV10": 1.57, "rev-vdW-DF2": 1.49, "r²SCAN+rVV10 with spin–orbit coupling": 1.46, "G₀W₀ from r²SCAN, on HSE06's structure": 2.18}, "valence_band_from_the_vacuum_eV": {"HSE06": -5.72, "screened hybrid": -5.99, "r²SCAN+rVV10": -5.58, "rev-vdW-DF2": -5.53, "r²SCAN+rVV10 with spin–orbit coupling": -5.48}, "static_screening_length_in_r²SCAN+rVV10_Å": 49.5, "carriers_trapped_by_the_perfect_sheet": {"about": "In the same cells and methods, the sheet with no defect was searched for a pair of holes or of electrons that traps itself, from joined atoms and broken bonds, and in HSE06 for a single carrier, from a few distortions. A positive depth means that they are lower trapped than in the band, and a negative one that the state is metastable. No barrier to trapping was calculated, and none of this was checked against a measurement.", "states": [{"carriers": "an electron", "structure_in_HSE06": "No bond is made or broken. The largest moment is 0.53 μB, on Mo.", "transition": "(0/-1)", "below_the_conduction_band_eV": {"HSE06": -0.29, "screened hybrid": -0.07}}]}, "formation_energy_eV_per_formula_unit": {"HSE06": -2.31, "r²SCAN+rVV10": -2.05, "rev-vdW-DF2": -1.85}}, "formation_energy_when_neutral_eV": {"from bcc W, O₂ gas, bcc Mo and solid Se (P3_121)": {"HSE06": -0.9, "r²SCAN+rVV10": -1.23, "rev-vdW-DF2": -1.37}, "on the two limits": "They are lower bounds, since a guest's own compounds with the host's elements may form first, which can raise them by several eV.", "Mo-rich, with W from bcc W and O from O₂ gas": {"HSE06": -2.05, "r²SCAN+rVV10": -2.25, "rev-vdW-DF2": -2.3}, "Se-rich, with W from bcc W and O from O₂ gas": {"HSE06": -3.21, "r²SCAN+rVV10": -3.27, "rev-vdW-DF2": -3.22}}, "energy_to_part_it_into_its_two_neutral_defects_eV": {"HSE06": 0.1, "r²SCAN+rVV10": 0.09, "rev-vdW-DF2": 0.08}, "charge_with_the_Fermi_level_at_mid_gap": {"HSE06": "0", "screened hybrid": "0", "r²SCAN+rVV10": "0", "rev-vdW-DF2": "0"}, "charges_stable_within_the_gap": {"HSE06": [0], "screened hybrid": [0]}, "charge_transition_levels": [], "agreement_of_the_methods": "HSE06, r²SCAN+rVV10 and rev-vdW-DF2 agree on the sign of the formation energy from the elements, and span 0.47 eV, or 34% of the largest. HSE06, screened hybrid, r²SCAN+rVV10 and rev-vdW-DF2 agree on its charge at mid-gap.", "states": [{"charge": 0, "method": "HSE06", "net_spin_μB": 0, "structure": "One W lies 0.06 Å along the normal and 0.12 Å sideways from a site of Mo, with 1 O at 2.02 Å, 5 Se at 2.53 Å and 6 Mo at 3.08 (×2), 3.27 (×2) and 3.37 (×2) Å. One O lies 0.69 Å inwards from a site of Se, with 1 W at 2.02 Å and 2 Mo at 2.06 Å. The two sites are 2.52 Å apart. The W and the O are 2.01 Å apart.", "Bader_charges_e": ["W +1.43", "O -1.13"], "one_electron_levels_in_the_gap_eV": {"HSE06": [], "r²SCAN+rVV10 with spin–orbit coupling": []}, "nearest_atoms": ["W 0.00 -0.87 -0.12", "O 0.00 0.87 0.89", "Mo -1.55 1.78 -0.13", "Mo 1.55 1.78 -0.13", "Se 1.59 -1.86 1.58", "Se -1.59 -1.86 1.58", "Se 1.63 -1.95 -1.71", "Se -1.63 -1.95 -1.71", "Se 0.00 0.90 -1.93", "Se -1.60 3.65 1.58", "Se 1.60 3.65 1.58", "Se 3.19 0.91 1.58", "Se -3.19 0.91 1.58", "Mo 1.62 -3.82 -0.03", "Mo -1.62 -3.82 -0.03", "Mo 3.26 -0.98 -0.06", "Mo -3.26 -0.98 -0.06"]}], "run_times": ["r²SCAN+rVV10 single point in our DFT code (48 atoms): 16 s on 4 vCPUs (AMD EPYC).", "r²SCAN+rVV10 rough relaxations of the search, up to eight in turn, in our DFT code, 13 runs (48 atoms): 91 to 2,110 s each on 4 vCPUs (AMD EPYC 9755).", "relaxations with a learned potential, and not DFT (48 atoms): 2 s on one shared H100.", "r²SCAN+rVV10 single point in our DFT code, 3 runs (108 atoms): 47 to 86 s each on 16 vCPUs (AMD EPYC, AMD EPYC 9755).", "r²SCAN+rVV10 relaxation in our DFT code, 6 runs (108 atoms): 155 to 413 s each on 16 vCPUs (AMD EPYC 9755, Intel Xeon 6975P-C).", "HSE06 single point in our DFT code (108 atoms): 20 s on one H200.", "HSE06 relaxation in our DFT code, 2 runs (108 atoms): 15 to 29 s each on one H100.", "HSE06 search for a lower electronic state in our DFT code (108 atoms): 70 s on one H100.", "r²SCAN+rVV10 search for a lower electronic state in our DFT code (108 atoms): 1,091 s on 16 vCPUs (AMD EPYC 9755).", "screened hybrid single point in our DFT code (108 atoms): 43 s on one H200.", "screened hybrid single point with a search for a lower electronic state in our DFT code (108 atoms): 50 s on one H100.", "rev-vdW-DF2 single point in our DFT code (108 atoms): 37 s on 16 vCPUs (AMD EPYC).", "rev-vdW-DF2 relaxation with a search for a lower electronic state in our DFT code (108 atoms): 127 s on 16 vCPUs (AMD EPYC 9755).", "r²SCAN+rVV10 spin–orbit single point in our DFT code (108 atoms): 20 s on one H200.", "r²SCAN+rVV10 spin–orbit single point with a search for a lower electronic state in our DFT code (108 atoms): 23 s on one H100."]}